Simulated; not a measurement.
{"formula": "MgZnGe2O6", "space_group": "C2/c", "property": "Seebeck coefficient against doping and temperature", "of": {"carriers": "electrons"}, "method": {"name": "Boltzmann equation at a constant relaxation time, on r²SCAN's bands with spin–orbit coupling", "program": "The DFT code and BoltzTraP2 26.3.1", "known_error": "In our only tests with gaps over 1 eV in r²SCAN, on three oxides and TiCoSb, whose gaps reach 2.2 eV, it fell short of all 14 measured coefficients, typically by a third."}, "notes": ["BoltzTraP2 interpolated the bands from 293 k-points that symmetry leaves distinct, and misses further points near the edges by about 2 meV.", "Each mass is that of one parabolic band with as many electrons and the same conductivity or Seebeck coefficient.", "The values without an axis are for grains of all orientations side by side. In so low a symmetry the axes are the conductivity's principal ones, which are found anew at each doping and temperature.", "While one sign of carrier conducts, the coefficient depends on how the relaxation time changes with energy, and not on its length. The second set of values has scattering in proportion to the density of states, which in doped crystals missed measurements by more, nearly always falling short, and sometimes had the wrong sign.", "The highest power factor is sought among the dopings of 10¹⁷ to 10²¹ per cm³ that give the coefficient the carriers' own sign, and leave the Fermi level within 0.5 eV of the gap.", "Doping only moves the Fermi level in the static crystal's bands, which is crude at 10²¹ per cm³. Phonon drag and polarons are left out, and whether the crystal can be so doped or so heated isn't calculated.", "The remaining notes are on the crystal's structure and ground state.", "The gap in r²SCAN is typically 20 to 30% too narrow, by our tests."], "caution": "Some of these results are doubtful; see the notes after them.", "values": {"net_doping_per_cm3": [1e+18, 1e+19, 1e+20, 1e+21], "seebeck_coefficient_microvolt_per_K": {"300 K": [-354, -169, -48, null], "600 K": [-444, -250, -92, null], "900 K": [-498, -302, -128, null]}, "seebeck_coefficient_with_scattering_by_density_of_states_microvolt_per_K": {"300 K": [-304, -128, -28, null], "600 K": [-394, -204, -58, null], "900 K": [-446, -252, -86, null]}, "seebeck_coefficient_by_axis_microvolt_per_K": {"best conducting": {"300 K": [-354, -169, -48, null], "600 K": [-444, -251, -92, null], "900 K": [-498, -303, -129, null]}, "second": {"300 K": [-354, -169, -48, null], "600 K": [-444, -250, -92, null], "900 K": [-498, -302, -128, null]}, "third": {"300 K": [-353, -168, -48, null], "600 K": [-443, -250, -91, null], "900 K": [-497, -302, -128, null]}}, "conductivity_over_relaxation_time_1e18_per_ohm_m_s": {"300 K": [0.082, 0.81, 7.5, null], "600 K": [0.079, 0.79, 7.4, null], "900 K": [0.077, 0.76, 7.2, null]}, "conductivity_over_relaxation_time_by_axis_1e18_per_ohm_m_s": {"best conducting": {"300 K": [0.09, 0.89, 8.3, null], "600 K": [0.087, 0.86, 8.1, null], "900 K": [0.084, 0.84, 8.0, null]}, "second": {"300 K": [0.08, 0.79, 7.3, null], "600 K": [0.077, 0.77, 7.2, null], "900 K": [0.075, 0.74, 7.0, null]}, "third": {"300 K": [0.077, 0.76, 7.0, null], "600 K": [0.074, 0.73, 6.8, null], "900 K": [0.071, 0.71, 6.7, null]}}, "fermi_level_above_the_conduction_band_bottom_eV": {"300 K": [-0.04, 0.04, 0.22, null], "600 K": [-0.14, -0.01, 0.21, null], "900 K": [-0.25, -0.07, 0.19, null]}, "conductivity_mass_in_electron_masses": {"300 K": [0.34, 0.35, 0.37, null], "600 K": [0.36, 0.36, 0.38, null], "900 K": [0.37, 0.37, 0.39, null]}, "seebeck_mass_in_electron_masses": {"300 K": [0.34, 0.34, 0.35, null], "600 K": [0.34, 0.34, 0.35, null], "900 K": [0.34, 0.35, 0.35, null]}, "highest_power_factor_over_relaxation_time_1e10_W_per_m_K2_s": {"300 K": 2.4, "600 K": 6.6, "900 K": 12}, "doping_at_that_power_factor_per_cm3": {"300 K": 2e+19, "600 K": 5e+19, "900 K": 9e+19}, "seebeck_coefficient_at_that_power_factor_microvolt_per_K": {"300 K": -129, "600 K": -134, "900 K": -136}, "gap_of_these_bands_eV": 3.22}, "structure": {"cell": {"a": 9.701, "b": 9.017, "c": 5.175, "beta": 102.51}, "sites": [["Mg", "4e", 0, 0.0931, 0.25], ["Zn", "4e", 0, 0.7343, 0.25], ["Ge", "8f", 0.1998, 0.4067, 0.2802], ["O", "8f", 0.1164, 0.0873, 0.6323], ["O", "8f", 0.1168, 0.2551, 0.1152], ["O", "8f", 0.1401, 0.4327, 0.5823]], "relaxed_in": "r²SCAN", "starting_structure": "a calculated one from the Alexandria database"}, "ground_state": {"method": "r²SCAN", "program": "dft", "energy_above_hull_meV_per_atom": 20, "magnetic_order": "none"}, "notes_on_the_results": {"notes": ["The bands have a gap of 3.22 eV, against a gap of 3.22 eV without spin–orbit coupling.", "Within 0.3 eV of their bottom, the conduction bands have minima at Γ (one valley).", "A null Seebeck coefficient at one doping is where the Fermi level would lie over 0.5 eV beyond the gap, which wasn't calculated."]}, "run_times": {"this_property": ["r²SCAN+SOC single point with band energies, 3 runs (20 atoms, 48 k-points): from 21 s (bands at 42 k-points) to 2.0 min (bands at 231 k-points) on 16 vCPUs, summing to 3.0 min.", "BoltzTraP2, band interpolation and Boltzmann transport (20 atoms, 12 bands, 293 irreducible k-points): 6 s on 4 vCPUs (Intel Xeon).", "BoltzTraP2, band interpolation and search for valleys (20 atoms, 12 bands, 293 irreducible k-points): 3 s on 4 vCPUs (Intel Xeon).", "Together these used 49 vCPU-minutes."]}}